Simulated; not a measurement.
{"formula": "LaPO4", "space_group": "P2_1/c", "property": "relaxed structure and ground state", "method": {"name": "revPBE", "program": "dft", "in_general": "The crystal is relaxed with density functional theory in a plane-wave PAW code, using revPBE, a GGA functional, with spin. DFT starts from a learned potential's guess (PET-MAD or PET-OMat) where that lies near the starting structure, and from the starting structure too where the guess goes far. A few collinear magnetic orders are tried wherever a moment survives, and the relaxation keeps the starting symmetry unless such an order lowers it. All this is at 0 K, for perfectly ordered crystals, without zero-point energy, spin–orbit coupling, a Hubbard U or long-range dispersion forces."}, "structure": {"cell": {"a": 6.574, "b": 7.227, "c": 8.399, "beta": 125.46}, "sites": [["La", "4e", 0.1912, 0.1586, 0.2887], ["P", "4e", 0.3049, 0.6604, 0.196], ["O", "4e", 0.1165, 0.6733, 0.6197], ["O", "4e", 0.1893, 0.5062, 0.2503], ["O", "4e", 0.335, 0.6008, 0.0319], ["O", "4e", 0.4244, 0.2111, 0.1305]], "relaxed_in": "revPBE", "starting_structure": "a measured one from the Crystallography Open Database", "before_relaxation": {"space_group": "P2_1/c", "cell": {"a": 6.503, "b": 7.071, "c": 8.28, "beta": 126.59}, "sites": [["La", "4e", 0.1809, 0.1603, 0.2815], ["P", "4e", 0.3074, 0.6639, 0.1953], ["O", "4e", 0.1165, 0.6685, 0.6201], ["O", "4e", 0.1974, 0.5077, 0.2497], ["O", "4e", 0.327, 0.6071, 0.0252], ["O", "4e", 0.4176, 0.2168, 0.1277]]}}, "values": {"volume_Å3_per_atom": 13.54, "density_g_per_cm3": 4.78, "formation_energy_eV_per_atom": -2.854, "band_gap_eV": 4.38, "least_direct_gap_eV": 4.38, "magnetic_order": "none"}, "measured": ["Measured at an unlisted temperature: a = 6.503 Å, b = 7.071 Å, c = 8.280 Å and β = 126.59° (Ni et al., American Mineralogist 80, 21, 1995; COD 9001647). The relaxed volume is 6.3% larger. In the measured cell, the relaxed fractional coordinates put every atom within 0.07 Å of its measured place."], "notes_on_the_results": {"notes": ["Relaxed LaPO₄: space group P2_1/c, 24 atoms in the primitive cell, 13.54 Å³ per atom, 4.78 g/cm³", "Neighbours: La has 9 O at 2.52 to 2.82 Å [1 more O at 3.38 Å]. P has 4 O (1 at 1.55, 2 at 1.56 and 1 at 1.57 Å). O1 has 1 P at 1.57 Å and 3 La (1 at 2.68, 1 at 2.80 and 1 at 2.82 Å). O2 has 1 P at 1.56 Å and 2 La at 2.53 and 2.57 Å. O3 has 1 P at 1.56 Å and 2 La at 2.52 and 2.59 Å. O4 has 1 P at 1.55 Å and 2 La at 2.52 and 2.57 Å.", "Formation energy: −2.854 eV per atom, from double hcp La (space group P6_3/mmc), black P (space group Cmce; measured enthalpies start from red P or else from white P, which lies higher) and O₂ molecules.", "Magnetism: no moments survive from a start with parallel spins.", "Band gap (revPBE): 4.38 eV, direct, at the zone-boundary point k = (0.5, 0, 0). The conduction bands are as low at a point near k = (0.33, 0, −0.33), to within 0.01 eV. Here k is in the reciprocal axes of the conventional cell."]}, "run_times": {"this_calculation": ["revPBE single point (24 atoms, 36 k-points, spin-polarised): 22 s on 4 vCPUs (Intel Xeon).", "revPBE single point (24 atoms, 126 k-points): 8 s on 16 vCPUs (Intel Xeon).", "revPBE relaxation (24 atoms, 36 k-points, 9 steps): 25 s on 16 vCPUs (Intel Xeon).", "revPBE single point with band energies (24 atoms, 36 k-points, bands at 77 k-points): 11 s on 16 vCPUs (Intel Xeon).", "revPBE single point with band energies (24 atoms, 36 k-points, bands at 15 k-points): 14 s on 4 vCPUs (Intel Xeon).", "Together these used 14 vCPU-minutes."]}}